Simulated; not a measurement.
{"formula": "Sc5Ir4Pd", "space_group": "P4/mmm", "property": "orbital make-up of the electronic states", "method": {"name": "r²SCAN, with Löwdin's projections of the states", "program": "our DFT code", "known_error": "In our tests on 61 crystals, our DFT code and VASP agreed within 0.05 eV on a centre and 1 point on a share nine times in ten, but another choice of orbitals often changes a share by 10 to 60% of itself, and typically moves a centre by 0.1 eV, or by 0.3 for an early metal's d and 0.7 for a metal's p."}, "notes": ["Our DFT code projects the states on free atoms' orbitals, made orthogonal by Löwdin's method, and our own script averages over energy, so counts and shares are approximate.", "A shell's centre is the mean energy of the middle 80% of its filled states, over all its element's atoms, and its marks are the means around their 10% and 90% points. Its count includes its share of the bonds, so a formally empty shell has one too.", "Energies are from the Fermi level, and states are counted down to −12 eV, or −17 for Sc 3d. A shell may have gaps between its marks, so its centre is a mean and needn't be a level. Weight in a distant band can pull a mark far out, and the centre too.", "Densities of states are of both spins, and are converged to about 5%, except beside narrow peaks and in dips. Those at the Fermi level are averaged over about 0.1 eV, so beside a steep edge they take in its tail.", "The rest of the states lies in shells that aren't named, such as most elements' outer s, or in no orbital, as between the atoms. Most metals' empty p shells aren't projected on, so their neighbours' counts and shares take in part of that weight.", "The d shell of Sc is wide enough to take in part of the neighbours' states, so its weight in the filled states and at the Fermi level can be too high.", "These states are calculated without spin–orbit coupling, which would split Ir 5d."], "values": {"filled_shells": {"Sc 3d": {"electrons_per_atom": 1.8, "centre_eV": -2.88, "lower_mark_eV": -4.8, "upper_mark_eV": -0.7}, "Ir 5d": {"electrons_per_atom": 8.1, "centre_eV": -3.03, "lower_mark_eV": -4.4, "upper_mark_eV": -1.7}, "Pd 4d": {"electrons_per_atom": 9.3, "centre_eV": -3.61, "lower_mark_eV": -4.6, "upper_mark_eV": -2.4}}, "states_at_the_fermi_level_per_eV_per_atom": 0.27, "mean_states_per_eV_per_atom_in_ranges_from_the_fermi_level": {"−1.5 to 0 eV": 0.39, "−0.3 to 0 eV": 0.3, "0 to 0.3 eV": 0.29, "0 to 1.5 eV": 0.67}, "shares_at_the_fermi_level_percent": {"Sc 3d": 40, "Ir 5d": 22, "Pd 4d": 6, "the rest": 32}, "states_at_the_fermi_level_per_eV_per_atom_of_its_element": {"Sc 3d": 0.22, "Ir 5d": 0.14, "Pd 4d": 0.16}}, "structure": {"cell": {"a": 3.162, "c": 16.843}, "sites": [["Sc", "1a", 0, 0, 0], ["Sc", "2g", 0, 0, 0.196], ["Sc", "2g", 0, 0, 0.3931], ["Ir", "2h", 0.5, 0.5, 0.0983], ["Ir", "2h", 0.5, 0.5, 0.2966], ["Pd", "1d", 0.5, 0.5, 0.5]], "relaxed_in": "r²SCAN", "starting_structure": "a calculated one from the Alexandria database"}, "ground_state": {"method": "r²SCAN", "program": "our DFT code", "energy_above_hull_meV_per_atom": 4, "magnetic_order": "none"}, "notes_on_the_results": {"notes": ["Within 1.5 eV of the Fermi level the density of states, per eV and atom and averaged over about 0.1 eV, is highest (1.04) at the upper end of that range. Within 1.5 eV of the Fermi level it is lowest (0.27) at the Fermi level."]}, "run_times": {"this_property": ["Our DFT code, r²SCAN single point with density of states (10 atoms, 363 k-points, 1,764-point k-mesh for the density of states): 14 s on 16 vCPUs (AMD EPYC)."]}}